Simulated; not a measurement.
{"conductor": "Mo (bcc)", "grain_boundary": "asymmetric 52.2° boundary (3 -4 0)/(2 -11 10) (Σ75)", "guest": "H", "series": ["H at the asymmetric 52.2° boundary (3 -4 0)/(2 -11 10) (Σ75) of Mo (bcc)", "1.34 guests per nm² at the asymmetric 52.2° boundary (3 -4 0)/(2 -11 10) (Σ75) of Mo (bcc)"], "method_of_the_energies": "Plane-wave PAW DFT in our DFT code, at 0 K, without vibrations or spin–orbit coupling. The periodic cell has 298 atoms, and two boundaries about 16 Å apart, which an inversion makes alike. r²SCAN relaxed its atoms (to 0.015 eV/Å, on a coarser mesh, and without the program's test for saddles) and its third vector. The energies are single points on a mesh of 14 k-points in the whole zone, in a single layer along the normal, with a Gaussian smearing of 0.15 eV extrapolated to none, and with the search for lower electronic states on. Those in PBEsol and RPBE are on r²SCAN's structures, scaled evenly to each method's own bulk volume. The plane waves fade out smoothly around 540 eV in r²SCAN, 510 eV in PBEsol and 510 eV in RPBE. The segregation energy is the mean cost of moving a guest to the boundary from the perfect crystal, so a negative one favours the boundary. In the perfect crystal the guest has the lowest of 2 forms that r²SCAN relaxed, in holes that a learned potential proposed or in an atom's place. That cell is fixed, and has 144 sites and 64 k-points. Any of the host's atoms that are gained or lost count at the bulk's energy. The clean boundary has the same cutoffs and k-points.", "method_of_the_resistance": "Landauer transmission at zero bias between two semi-infinite perfect crystals, from plane-wave PAW DFT in our DFT code, in r²SCAN, PBEsol and LAK (the meta-GGA of Lebeda, Aschebrock and Kümmel), all on one structure. The junction's potential comes from a slab of 438 atoms, with about 15 Å or more of each crystal, k-points that span 38 Å or more, a Gaussian smearing of 0.1 eV and no search for lower electronic states. Each crystal's potential comes from a bulk run of its own. The plane waves fade out smoothly around 540 eV in r²SCAN, 510 eV in PBEsol and 570 eV in LAK. The conductance per area, G, is averaged over the electrons' energies at 300 K, with the atoms at rest, and is summed over 32 inequivalent k-points in r²SCAN, on a fixed mesh of 10×6. With G₁ and G₂ the perfect crystals' ballistic conductances, the specific resistance is 1/G − (1/G₁ + 1/G₂)/2, a formula that takes the arriving electrons' directions to be randomised. 1 fΩ m² is 10⁻¹⁵ Ω m². The junction is one boundary of the periodic cell, cut midway to the next on each side, and not relaxed again. The program's second, refined self-consistent run was left out.", "structure_found_by": "The clean boundary is the lowest that r²SCAN relaxed after a search on learned potentials. Each of its repeats was given 2 guests. 2 independent searches, and one more from their best, made 3,850 trials on the learned NEP89 and PET-MAD-XS, many with annealing, that varied the guests' places and the host's atoms. The learned PET-MAD ranked the best, and another learned potential annealed the lowest again. r²SCAN relaxed 11 candidates, and this is the lowest that ended soundly, as the relaxation's mesh ranked them. No larger repeat was tried, and the search kept the boundary to a layer about 10 Å thick. The host could rebuild, so the added resistance includes any change of the host's own form, and the segregation energy any gain that the clean boundary's search had missed.", "tests": "For three lone O and C atoms at such boundaries in Ru and Cu, finer meshes at the boundary changed the segregation energy by at most 0.025 eV (2.5%). A finer sum over k-points, with 15 Å of each crystal in place of 11, changed the added resistance by at most 3% of itself. Thicker grains weren't tested with a guest. Without one, grains about 1.7 times as thick changed the resistance by 7% in MoSi2, by 4% in Cu and by under 2% in seven other conductors. On 15 ordered grain boundaries in 11 conductors, 25 Å of each crystal in the slab changed the resistance by at most 0.5%. As a second code, SIESTA with TBtrans repeated 21 of our smaller general boundaries and faults in PBEsol, on the same structures and by the same formula. Of those, 9 had guests, and all were drawn at random. Our DFT code's whole resistance differed from SIESTA's by a median 0.9%, and by at most 19%.", "lab_check": "We found no usable measurement of what a known amount of an impurity adds to a boundary's resistance. On elemental metals' clean boundaries this method missed its lab check, as in earlier studies, since real polycrystals resisted up to several times as much. These energies haven't been compared with measurements.", "geometry": {"chosen": "At random, from the boundaries with unlike planes on the two sides that fit a small periodic cell, are turned by over 15° and lie over 10° from a symmetric one, leaving out those near Σ3 to Σ11. It stands for a general boundary, but isn't a draw from a real film's.", "lower grain": {"plane": "(3 -4 0)", "along_x": "[0 0 -1]"}, "upper grain": {"plane": "(2 -11 10)", "along_x": "[-1 -2 -2]"}, "disorientation_deg": 52.2, "that_smallest_equivalent_rotation's_axis_from_the_boundary's_normal_deg": 90, "sigma": 75, "largest_strain_of_either_grain_in_the_plane_percent": 0.0, "r²SCAN_lattice_constants_A": [3.151, 3.151, 3.151]}, "guests_per_nm2": 1.34, "segregation_energy_eV": {"r²SCAN": -0.91, "PBEsol": -0.96, "RPBE": -0.86}, "resistance": {"r²SCAN": {"specific_resistance_fOhm_m2": 0.957, "conductance_per_fOhm_m2": 0.5538, "perfect_crystal's_ballistic_conductance_per_fOhm_m2": {"lower grain": 1.19, "upper grain": 1.17}, "percent_of_channels_reflected": {"lower grain": 53.3, "upper grain": 52.6}, "percent_that_must_reflect_for_want_of_a_channel_at_the_same_wavevector_of_this_cell": {"lower grain": 6.0, "upper grain": 4.0}, "change_in_the_resistance_on_every_other_k_point_percent": 0.1}, "PBEsol": {"specific_resistance_fOhm_m2": 0.918, "conductance_per_fOhm_m2": 0.5745, "perfect_crystal's_ballistic_conductance_per_fOhm_m2": {"lower grain": 1.22, "upper grain": 1.21}, "percent_of_channels_reflected": {"lower grain": 53.1, "upper grain": 52.4}, "percent_that_must_reflect_for_want_of_a_channel_at_the_same_wavevector_of_this_cell": {"lower grain": 5.0, "upper grain": 4.0}, "change_in_the_resistance_on_every_other_k_point_percent": 0.3}, "LAK": {"specific_resistance_fOhm_m2": 1.01, "conductance_per_fOhm_m2": 0.5289, "perfect_crystal's_ballistic_conductance_per_fOhm_m2": {"lower grain": 1.15, "upper grain": 1.13}, "percent_of_channels_reflected": {"lower grain": 53.8, "upper grain": 53.1}, "percent_that_must_reflect_for_want_of_a_channel_at_the_same_wavevector_of_this_cell": {"lower grain": 6.0, "upper grain": 4.0}, "change_in_the_resistance_on_every_other_k_point_percent": 0.1}}, "its_range_across_methods_as_percent_of_their_mean": 9.6, "resistivity_that_one_such_boundary_across_a_line_every_10_nm_would_add_uOhm_cm": {"r²SCAN": 9.57, "PBEsol": 9.18, "LAK": 10.1}, "the_clean_boundary": {"r²SCAN_energy_J_m2": 2.03, "specific_resistance_fOhm_m2": {"r²SCAN": 0.945, "PBEsol": 0.906, "LAK": 0.999}}, "added_resistance": {"fOhm_m2": {"r²SCAN": 0.012, "PBEsol": 0.012, "LAK": 0.012}, "as_percent_of_the_clean": {"r²SCAN": 1.3, "PBEsol": 1.3, "LAK": 1.2}, "agreement": "It's within our margin of 1.5% in every method.", "fOhm_m2_on_every_other_k_point": {"r²SCAN": 0.016, "PBEsol": 0.016, "LAK": 0.015}}, "the_boundary": {"about": "In r²SCAN, against the perfect crystal with as many atoms. An atom is disturbed if its dozen or so nearest neighbours lie, as a root mean square, over 0.27 Å from their places on either side. Those counts, the distances and the holes are of the host's atoms alone. A guest's neighbours reach to 1.25 times its shortest bond to another element, allowing for the atoms' sizes.", "guests": [{"height_over_the_boundary's_plane_A": 0.3, "neighbours_A": [["Mo", 1.93], ["Mo", 1.99], ["Mo", 2.06], ["Mo", 2.09]], "Voronoi_volume_A3": 11.6, "Bader_charge_e": -0.47}, {"height_over_the_boundary's_plane_A": 1.0, "neighbours_A": [["Mo", 1.96], ["Mo", 2.01], ["Mo", 2.14], ["Mo", 2.19], ["Mo", 2.37]], "Voronoi_volume_A3": 10.9, "Bader_charge_e": -0.45}], "the_guest_in_the_bulk": {"sort": "an added atom", "neighbours_A": [["Mo", 1.83], ["Mo", 1.83], ["Mo", 1.83], ["Mo", 1.84]], "Voronoi_volume_A3": 8.8, "Bader_charge_e": -0.56}, "with_the_guests": {"repeat's_area_A2": 148.9, "excess_volume_A3_per_A2": 0.25, "disturbed_atoms_per_nm2": 31.6, "thickness_of_their_layer_A": 5.3, "change_in_pairs_within_3.8_A_per_nm2": {"Mo–Mo": -8.1}, "shortest_distances_A": {"Mo–Mo": {"here": 2.39, "in_the_bulk": 2.73}}, "roomiest_hole's_distance_to_its_atoms_A": {"here": 2.26, "in_the_bulk": 1.76}}, "clean": {"repeat's_area_A2": 148.9, "excess_volume_A3_per_A2": 0.23, "disturbed_atoms_per_nm2": 31.6, "thickness_of_their_layer_A": 5.2, "change_in_pairs_within_3.8_A_per_nm2": {"Mo–Mo": -7.4}, "shortest_distances_A": {"Mo–Mo": {"here": 2.39, "in_the_bulk": 2.73}}, "roomiest_hole's_distance_to_its_atoms_A": {"here": 2.23, "in_the_bulk": 1.76}}}, "structure": {"repeat_in_the_plane_A": [[9.4523, 0.0, 0.0], [-3.1508, 15.7539, 0.0]], "lower_crystal": {"fills_the_heights_below_A": -0.158, "vectors_A": [[-3.1508, 0.0, 0.0], [0.0, -15.7539, 0.0], [1.5754, -2.2055, 0.3151]], "atoms_A": [["Mo", 4.726, 7.877, 0.0]]}, "atoms_between_A": [["Mo", 4.726, 7.878, -0.005], ["Mo", -1.575, 7.877, 0.0], ["Mo", 1.575, 7.876, 0.005], ["Mo", 3.18, 5.675, 0.303], ["Mo", 6.328, 5.67, 0.304], ["Mo", 0.031, 5.67, 0.31], ["Mo", 1.615, 3.465, 0.611], ["Mo", 4.764, 3.464, 0.613], ["Mo", 7.914, 3.462, 0.619], ["Mo", 3.171, 1.252, 0.931], ["Mo", 6.312, 1.251, 0.933], ["Mo", 0.013, 1.251, 0.934], ["Mo", -1.594, 14.808, 1.267], ["Mo", 4.7, 14.809, 1.274], ["Mo", 1.553, 14.809, 1.284], ["Mo", 6.254, 12.621, 1.585], ["Mo", -0.043, 12.622, 1.588], ["Mo", 3.102, 12.615, 1.599], ["Mo", -1.622, 10.403, 1.886], ["Mo", 4.682, 10.409, 1.9], ["Mo", 1.536, 10.406, 1.907], ["Mo", 0.004, 8.18, 2.199], ["Mo", 6.286, 8.178, 2.203], ["Mo", 3.15, 8.18, 2.218], ["Mo", 7.921, 5.979, 2.525], ["Mo", 4.766, 5.988, 2.527], ["Mo", 1.618, 5.975, 2.536], ["Mo", 3.214, 3.804, 2.801], ["Mo", 6.364, 3.803, 2.805], ["Mo", 0.061, 3.795, 2.808], ["Mo", 1.621, 1.563, 3.089], ["Mo", 4.77, 1.563, 3.113], ["Mo", 7.907, 1.553, 3.116], ["Mo", 6.252, 15.106, 3.495], ["Mo", -0.042, 15.105, 3.521], ["Mo", 3.092, 15.108, 3.53], ["Mo", -1.659, 12.947, 3.793], ["Mo", 4.639, 12.962, 3.812], ["Mo", 1.488, 12.973, 3.836], ["Mo", -0.087, 10.755, 4.055], ["Mo", 6.207, 10.751, 4.065], ["Mo", 3.063, 10.726, 4.091], ["Mo", -1.606, 8.471, 4.336], ["Mo", 1.605, 8.459, 4.4], ["Mo", 4.699, 8.489, 4.412], ["Mo", 6.401, 6.251, 4.781], ["Mo", 3.244, 6.268, 4.786], ["Mo", 0.097, 6.242, 4.801], ["Mo", 4.869, 4.122, 5.013], ["Mo", 1.719, 4.091, 5.031], ["Mo", 8.021, 4.107, 5.033], ["Mo", 0.135, 1.876, 5.166], ["Mo", 3.28, 1.89, 5.178], ["Mo", 6.411, 1.893, 5.201], ["Mo", -1.738, 15.405, 5.729], ["Mo", 4.501, 15.369, 5.856], ["Mo", 1.375, 15.383, 6.037], ["Mo", 6.102, 13.318, 6.111], ["Mo", 2.9, 13.229, 6.118], ["Mo", -0.241, 13.254, 6.137], ["Mo", -1.781, 11.072, 6.203], ["Mo", 1.383, 11.019, 6.206], ["Mo", 4.55, 11.108, 6.218], ["Mo", -0.109, 8.783, 6.315], ["Mo", 6.248, 8.765, 6.427], ["Mo", 3.159, 8.767, 6.599], ["Mo", 4.962, 6.565, 7.123], ["Mo", 8.217, 1.886, 7.219], ["Mo", 8.102, 6.556, 7.219], ["Mo", 3.47, 4.264, 7.226], ["Mo", 1.793, 6.379, 7.236], ["Mo", 0.291, 4.163, 7.257], ["Mo", 1.98, 1.887, 7.27], ["Mo", 6.644, 4.365, 7.288], ["Mo", 5.12, 2.15, 7.331], ["H", 3.398, 7.276, 8.004], ["Mo", 1.061, 8.799, 8.398], ["Mo", -1.63, 9.442, 8.437], ["Mo", 2.632, 11.02, 8.464], ["Mo", 5.199, 10.132, 8.464], ["Mo", -0.067, 11.656, 8.5], ["Mo", 4.184, 13.197, 8.504], ["Mo", 6.765, 12.362, 8.508], ["Mo", 1.478, 13.886, 8.59], ["Mo", -1.164, 14.663, 8.591], ["H", 7.05, 7.411, 8.707], ["Mo", 5.67, 15.38, 8.733], ["Mo", 6.16, 0.288, 8.937], ["Mo", 3.468, 0.995, 9.211], ["Mo", 0.706, 1.897, 9.4], ["Mo", 7.55, 2.696, 9.455], ["Mo", 2.282, 4.087, 9.545], ["Mo", 4.933, 3.362, 9.566], ["Mo", -0.322, 4.897, 9.664], ["Mo", 6.501, 5.601, 9.717], ["Mo", 3.93, 6.272, 9.758], ["Mo", 1.372, 6.953, 10.116], ["Mo", -1.204, 7.704, 10.226], ["Mo", 5.599, 8.425, 10.282], ["Mo", 3.04, 9.204, 10.43], ["Mo", 0.421, 9.997, 10.596], ["Mo", 7.246, 10.704, 10.647], ["Mo", 4.626, 11.442, 10.686], ["Mo", 1.995, 12.201, 10.758], ["Mo", -0.657, 12.92, 10.806], ["Mo", 6.176, 13.655, 10.868], ["Mo", 3.543, 14.38, 10.971], ["Mo", 0.887, 15.072, 11.1], ["Mo", 1.383, 0.055, 11.237], ["Mo", 8.181, 0.79, 11.344], ["Mo", 5.554, 1.52, 11.463], ["Mo", 2.908, 2.257, 11.597], ["Mo", 0.276, 3.019, 11.713], ["Mo", 7.1, 3.752, 11.799], ["Mo", 4.466, 4.492, 11.871], ["Mo", 1.866, 5.204, 12.006], ["Mo", -0.761, 5.938, 12.136], ["Mo", 6.08, 6.669, 12.216], ["Mo", 3.481, 7.413, 12.337], ["Mo", 0.869, 8.158, 12.491], ["Mo", -1.75, 8.903, 12.588], ["Mo", 5.106, 9.633, 12.676], ["Mo", 2.505, 10.384, 12.781], ["Mo", -0.135, 11.138, 12.887], ["Mo", 6.684, 11.875, 12.967], ["Mo", 4.064, 12.599, 13.048], ["Mo", 1.428, 13.327, 13.146], ["Mo", -1.214, 14.065, 13.242], ["Mo", 5.6, 14.787, 13.344], ["Mo", 2.961, 15.511, 13.452], ["Mo", 3.48, 0.49, 13.566], ["Mo", 0.833, 1.219, 13.674], ["Mo", 7.649, 1.951, 13.782], ["Mo", 5.024, 2.687, 13.891], ["Mo", 2.403, 3.424, 13.995], ["Mo", -0.23, 4.16, 14.103], ["Mo", 6.595, 4.896, 14.207], ["Mo", 3.989, 5.633, 14.309], ["Mo", 1.376, 6.369, 14.433], ["Mo", -1.248, 7.107, 14.543], ["Mo", 5.59, 7.851, 14.647], ["Mo", 2.988, 8.592, 14.757], ["Mo", 0.367, 9.335, 14.87], ["Mo", 7.19, 10.075, 14.975], ["Mo", 4.575, 10.814, 15.074], ["Mo", 1.955, 11.549, 15.178], ["Mo", -0.677, 12.284, 15.278], ["Mo", 6.143, 13.015, 15.377], ["Mo", 3.51, 13.746, 15.478], ["Mo", 0.876, 14.474, 15.582], ["Mo", -1.761, 15.202, 15.688]], "upper_crystal": {"fills_the_heights_above_A": 15.74, "vectors_A": [[-9.4523, 0.0, 0.0], [3.1508, -15.7539, 0.0], [-2.6256, 0.7352, 0.105]], "atoms_A": [["Mo", 1.389, -0.552, 15.688]]}}, "run_times": ["search for the boundary's low forms, on the learned potentials NEP89, PET-MAD-XS and PET-MAD, 3 runs: 4,685 to 4,781 s each on 32 vCPUs (AMD EPYC).", "anneals by molecular dynamics, and relaxations with a learned potential, and not DFT (298 atoms): 939 s on one shared H100.", "r²SCAN relaxation of a form of the boundary, in our DFT code, 8 runs (298 atoms): 30 to 36 s each on one H100.", "r²SCAN single points of the grains' perfect crystals, in our DFT code, 2 runs (1 atoms): 7 to 11 s each on one H200.", "r²SCAN relaxation of a form of the boundary, in our DFT code, 3 runs (298 atoms): 319 to 1,426 s each on 32 vCPUs (AMD EPYC, AMD EPYC 9755).", "r²SCAN relaxation of the clean boundary, in our DFT code (294 atoms): 13 s on one H200.", "relaxations of the guest in the perfect crystal's holes, on the learned potential PET-MAD (145 atoms): 51 s on 32 vCPUs (Intel Xeon).", "r²SCAN relaxation of the guest in the perfect crystal, in our DFT code, 2 runs (144 to 145 atoms): 21 to 32 s each on one H200.", "r²SCAN single point of the perfect supercell, in our DFT code, 2 runs (144 atoms): 8 to 79 s each on one H200.", "r²SCAN single point of the guest in the perfect crystal, in our DFT code (145 atoms): 84 s on one H200.", "PBEsol relaxation of the bulk, in our DFT code (1 atoms): 7 s on 16 vCPUs (AMD EPYC).", "PBEsol single point of the guest in the perfect crystal, in our DFT code (145 atoms): 65 s on one H200.", "PBEsol single point of the perfect supercell, in our DFT code (144 atoms): 38 s on one H200.", "RPBE relaxation of the bulk, in our DFT code (1 atoms): 9 s on 16 vCPUs (AMD EPYC).", "RPBE single point of the guest in the perfect crystal, in our DFT code (145 atoms): 60 s on one H200.", "RPBE single point of the perfect supercell, in our DFT code (144 atoms): 38 s on one H200.", "r²SCAN single point of the bicrystal with its guests, in our DFT code (298 atoms): 168 s on one H100.", "PBEsol single point of the bicrystal with its guests, in our DFT code (298 atoms): 94 s on one H100.", "PBEsol single points of the grains' perfect crystals, in our DFT code (1 atoms): 12 s on one H200.", "RPBE single point of the bicrystal with its guests, in our DFT code (298 atoms): 96 s on one H100.", "RPBE single points of the grains' perfect crystals, in our DFT code (1 atoms): 12 s on one H200.", "r²SCAN single point of the bicrystal, in our DFT code (294 atoms): 154 s on one H200.", "PBEsol single point of the bicrystal, in our DFT code (294 atoms): 83 s on one H200.", "RPBE single point of the bicrystal, in our DFT code (294 atoms): 97 s on one H100.", "r²SCAN transmission in our DFT code (438 atoms): 910 s on one H100.", "PBEsol transmission in our DFT code (438 atoms): 874 s on one H100.", "LAK transmission in our DFT code (438 atoms): 1,057 s on one H100.", "r²SCAN transmission in our DFT code (436 atoms): 521 s on one H200.", "PBEsol transmission in our DFT code (436 atoms): 451 s on one H200.", "LAK transmission in our DFT code (436 atoms): 591 s on one H200.", "r²SCAN relaxation of the boundary with its guests taken out again, in our DFT code (294 atoms): 26 s on one H100."]}